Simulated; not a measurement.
{"formula": "AlN", "space_group": "P6_3mc", "property": "a dopant's or impurity's charge states, levels and formation energy", "of": {"defect": "Cd on Al's site"}, "series": ["Guests on Al's site in AlN (P6_3mc)", "Cd on Al's site in different crystals"], "results": {"r²SCAN": {"method": {"name": "r²SCAN supercell at one k-point, searched from several starting structures in PBEsol, corrected for its size, and set against HSE06's band edges, with the energies of the states that are stable or nearly so from a larger supercell of 156 atoms", "program": "VASP 6.6.1 for the supercells and the alignment of the band edges, and our DFT code for the host's permittivities, gap in HSE06 and competing phases, with our own scripts for the search, the relaxations and the size correction", "known_error": "As it's run here, 23 levels of single acceptors were 0.20 eV from measured ones on average, or 48% of their mean depth, and mostly too deep. It gave no value for 1 more, which may be the harder ones. The tests of the method as it's run here weren't blind: the calculation, and our rules for which values count, were refined after results on those cases had been seen, though nothing was fitted to them. With earlier builds and no larger supercell, a blind test missed our pass mark on 15 acceptors, whose depths were 0.20 eV from measured ones on average (75% of the mean depth), and mostly too large. Localised holes have come out as much as 0.8 eV too deep, which for Zn in Ga₂O₃ was 108% of the measured depth. Formation energies were checked only for 8 interstitial 3d metals in Si, and were 0.43 eV (16%) from measured ones on average, and mostly too low.", "formation_energies": "They are VASP's, all lowered by 0.13 eV, which is our DFT code's difference from it on single points at a charge of −1, each with its own elements. That is because VASP's PAW files here are lighter."}, "values": {"host_band_gap_in_HSE06_eV": 5.6, "stable_charges": [0, -1], "further_charges_may_be_stable": true, "transition_levels": [{"charges": "0/-1", "rests_on": "the carrier's orbital in the distorted cell without it, which avoids self-interaction", "above_valence_band_eV": 1.33, "below_conduction_band_eV": 4.27, "kind": "hole localised at the defect"}], "formation_energy_with_fermi_level_at_valence_band_top_eV": {"0": 4.17, "-1": 5.5}, "formation_energy_with_fermi_level_in_mid_gap_eV": 2.7, "growth_for_these_energies": {"favours_the_defect": "most", "chemical_potentials_from_elements_at_0_K_eV": {"Cd": 0.0, "Al": -2.23}, "in_equilibrium_with": ["elemental Cd", "N₂ gas at 1000 K and 1 bar"]}, "unpaired_electrons": {"0": 1, "-1": 0}}, "bader_charges": {"method": "Bader's partition of r²SCAN's density in our DFT code, on VASP's structures and spins, in units of e. They are usually much smaller than formal charges.", "by_the_cell's_charge": {"−1": {"guest": 0.96, "atom_that_it_replaces": 2.5, "nearest_neighbours": [{"element": "N", "count": 4, "mean_charge": -2.32, "in_the_perfect_crystal": -2.5}]}}}, "second_code": {"method": "Our DFT code repeated the stable states in r²SCAN as single points on VASP's structures and spins, with its own PAW files and its own energies of the elements. It then searched each for a lower electronic state, with the spin free and the atoms held. The structures, the band edges, any change in a larger supercell and any hydrogen-like estimate are taken from the first calculation, so those aren't checked. For a localised carrier only the closed shell at its structure was repeated, since its energy is taken from that.", "levels_above_valence_band": {"(0/−1)": {"VASP_eV": 1.33, "dft_eV": 1.31, "difference_as_percent_of_the_gap": -0.2}}, "formation_energy_from_the_elements_in_mid_gap": {"VASP_eV": 5.06, "dft_eV": 4.92, "difference_as_percent": -2.6}, "search_by_charge": {"−1": "It found no state more than 0.05 eV lower."}}}, "HSE06": {"method": {"name": "HSE06 supercell at one k-point, with the atoms relaxed from where r²SCAN left them after a search in PBEsol, and corrected for its size, with r²SCAN's changes of energy in a larger supercell of 156 atoms", "program": "Our DFT code, after the semilocal runs in VASP 6.6.1, with our own scripts for the search, the relaxations and the size correction", "known_error": "As it's run here, 22 levels of single acceptors were 0.12 eV from measured ones on average, or 29% of their mean depth. It gave no value for 2 more, which may be the harder ones. The tests of the method as it's run here weren't blind: the calculation, and our rules for which values count, were refined after results on those cases had been seen, though nothing was fitted to them. It usually binds a localised hole less deeply than the study in r²SCAN does."}, "values": {"host_band_gap_eV": 5.6, "stable_charges": [1, 0, -1], "transition_levels": [{"charges": "+1/0", "above_valence_band_eV": 0.37, "below_conduction_band_eV": 5.23}, {"charges": "0/-1", "above_valence_band_eV": 0.98, "below_conduction_band_eV": 4.62}], "capture_of_a_carrier": {"charge_before": 0, "captures": "electron", "zero_phonon_line_eV": 4.62, "relaxation_energy_eV": 0.61, "mean_phonon_energy_meV": 77, "huang_rhys_factor": 7.9, "classical_barrier_to_nonradiative_capture_eV": 6.63, "emission_peak_if_radiative_eV": 4.01, "emission_width_at_300_K_eV": 0.54}}}, "DD-RSH-CAM": {"method": {"name": "DD-RSH-CAM supercell at one k-point, with the atoms relaxed from where r²SCAN left them after a search in PBEsol, and corrected for its size, with r²SCAN's changes of energy in a larger supercell of 156 atoms", "program": "Our DFT code, after the semilocal runs in VASP 6.6.1, with our own scripts for the search, the relaxations and the size correction", "known_error": "As it's run here, 20 levels of single acceptors were 0.53 eV from measured ones on average, or 122% of their mean depth, and mostly too deep. We count that as a miss. It gave no value for 4 more, which may be the harder ones. The tests of the method as it's run here weren't blind: the calculation, and our rules for which values count, were refined after results on those cases had been seen, though nothing was fitted to them. Localised holes have come out over 1 eV too deep, which for Li in MgO is over 150% of the measured depth."}, "values": {"host_band_gap_eV": 6.4, "stable_charges": [1, 0, -1], "transition_levels": [{"charges": "+1/0", "above_valence_band_eV": 0.95, "below_conduction_band_eV": 5.45}, {"charges": "0/-1", "above_valence_band_eV": 1.59, "below_conduction_band_eV": 4.81}]}}}, "formation_energy_from_the_elements_in_mid_gap": {"about": "The guest comes from its element at 0 K, and any atom that it replaces returns to its own, so no compound limits their chemical potentials. The Fermi level is in the middle of HSE06's gap, and each method has its own lowest charge there. The elements have r²SCAN's structures and magnetic orders in each method, but for weak moments and moves worth under 0.05 eV, and any change that r²SCAN found in a larger supercell is added in each. Unless it's noted otherwise, the r²SCAN and rev-vdW-DF2 values are VASP's, shifted by our DFT code's difference from it on single points in r²SCAN. The HSE06 value comes from the same code and supercells as its levels, with no dispersion forces. The rev-vdW-DF2 value comes from single points in VASP on r²SCAN's structures and spins, at each charge within 0.5 eV of the lowest in r²SCAN. HSE06's and rev-vdW-DF2's formation energies haven't been checked against measurements.", "r²SCAN": {"program": "VASP, shifted towards our DFT code", "charge": -1, "energy_eV": 4.92}, "HSE06": {"program": "our DFT code", "charge": -1, "energy_eV": 4.9, "by_charge_with_fermi_level_at_valence_band_top_eV": {"+1": 6.34, "0": 6.72, "−1": 7.69}}, "rev-vdW-DF2": {"program": "VASP, shifted towards our DFT code", "charge": -1, "energy_eV": 4.85}, "agreement": {"on_the_sign": "they agree", "spread_eV": 0.07, "spread_as_percent_of_the_mean_size": 1}}, "explaining_quantities": {"about": "These are for the first supercell, and the charges that came out stable, except those whose energy is only an estimate. Each functional relaxes from the last one's structure, and stops once it's predicted to gain under 8 meV more (16 in r²SCAN, after its first step), so distances may be a few hundredths of an Å off its own minimum, or still the last one's. One k-point can split bonds that should be equal, by as much as 6% for a soft centre in a narrow gap, and so a splitting of that size doesn't show a real distortion. A guest's move off its site may be false too. Orbitals are Kohn–Sham ones at the supercell's one k-point, which misses the band edges, and count from that functional's own valence-band top with no correction for the cell's charge, so they aren't transition levels. The nearest atoms needn't all be bonded.", "host_band_edges_on_r²SCAN's_structure_with_the_mean_potentials_aligned": {"r²SCAN": {"valence_band_top_eV": 0.0, "conduction_band_bottom_eV": 4.91}, "HSE06": {"valence_band_top_eV": -0.65, "conduction_band_bottom_eV": 4.95}}, "host_static_permittivity_in_r²SCAN_principal_values": [7.8, 7.8, 9.2], "r²SCAN": {"moments_and_shares": "within VASP's atomic spheres", "nearest_atoms_of_the_replaced_atom_Å": {"N": [1.89, 1.89, 1.89, 1.9]}, "by_charge": {"0": {"nearest_atoms_Å": {"N": [2.13, 2.13, 2.14, 2.22]}, "guest_off_its_site_Å": 0.05, "largest_move_of_a_host_atom_Å": 0.27, "percent_of_the_trapped_carrier_on_the_guest": 15}, "-1": {"nearest_atoms_Å": {"N": [2.17, 2.17, 2.17, 2.19]}, "guest_off_its_site_Å": 0.03, "largest_move_of_a_host_atom_Å": 0.32, "the_cell's_moment_μB": 0, "highest_filled_orbital": {"eV": 0.38, "percent_on_the_guest": 14}, "lowest_empty_orbital": {"eV": 5.63, "percent_on_the_guest": 8}}}}, "HSE06": {"moments_and_shares": "Hirshfeld's and Voronoi's, in our DFT code", "nearest_atoms_of_the_replaced_atom_Å": {"N": [1.89, 1.89, 1.89, 1.9]}, "by_charge": {"+1": {"nearest_atoms_Å": {"N": [2.06, 2.15, 2.16, 2.22]}, "guest_off_its_site_Å": 0.09, "largest_move_of_a_host_atom_Å": 0.26, "the_cell's_moment_μB": 2, "moment_on_the_guest_μB": 0.16, "highest_filled_orbital": {"eV": -0.05, "percent_on_the_guest": 8}, "lowest_empty_orbital": {"eV": 1.01, "percent_on_the_guest": 10}}, "0": {"nearest_atoms_Å": {"N": [2.12, 2.12, 2.13, 2.25]}, "guest_off_its_site_Å": 0.06, "largest_move_of_a_host_atom_Å": 0.29, "the_cell's_moment_μB": 1, "moment_on_the_guest_μB": 0.08, "highest_filled_orbital": {"eV": 0.22, "percent_on_the_guest": 9}, "lowest_empty_orbital": {"eV": 1.31, "percent_on_the_guest": 10}}, "-1": {"nearest_atoms_Å": {"N": [2.15, 2.15, 2.15, 2.17]}, "guest_off_its_site_Å": 0.02, "largest_move_of_a_host_atom_Å": 0.29, "the_cell's_moment_μB": 0, "highest_filled_orbital": {"eV": 0.34, "percent_on_the_guest": 9}, "lowest_empty_orbital": {"eV": 6.38, "percent_on_the_guest": 6}}}}, "DD-RSH-CAM": {"moments_and_shares": "Hirshfeld's and Voronoi's, in our DFT code", "nearest_atoms_of_the_replaced_atom_Å": {"N": [1.89, 1.89, 1.89, 1.9]}, "by_charge": {"+1": {"nearest_atoms_Å": {"N": [2.09, 2.17, 2.18, 2.24]}, "guest_off_its_site_Å": 0.1, "largest_move_of_a_host_atom_Å": 0.29, "the_cell's_moment_μB": 2, "moment_on_the_guest_μB": 0.13, "highest_filled_orbital": {"eV": 0.12, "percent_on_the_guest": 9}, "lowest_empty_orbital": {"eV": 2.22, "percent_on_the_guest": 10}}, "0": {"nearest_atoms_Å": {"N": [2.12, 2.12, 2.12, 2.3]}, "guest_off_its_site_Å": 0.08, "largest_move_of_a_host_atom_Å": 0.32, "the_cell's_moment_μB": 1, "moment_on_the_guest_μB": 0.07, "highest_filled_orbital": {"eV": 0.22, "percent_on_the_guest": 8}, "lowest_empty_orbital": {"eV": 2.6, "percent_on_the_guest": 10}}, "-1": {"nearest_atoms_Å": {"N": [2.15, 2.15, 2.16, 2.18]}, "guest_off_its_site_Å": 0.02, "largest_move_of_a_host_atom_Å": 0.3, "the_cell's_moment_μB": 0, "highest_filled_orbital": {"eV": 0.34, "percent_on_the_guest": 8}, "lowest_empty_orbital": {"eV": 7.28, "percent_on_the_guest": 5}}}}}, "structure": {"host": {"relaxed_in": "r²SCAN", "relaxed_by": "our DFT code", "cell": {"a": 3.107, "c": 4.979}, "sites": [["Al", "2b", "1/3", "2/3", 0], ["N", "2b", "1/3", "2/3", 0.3816]], "starting_structure": "a measured one from the Crystallography Open Database"}, "defect_in_r²SCAN": {"supercell_vectors_Å": [[7.768, 2.691, -4.979], [-1.554, 8.072, -4.979], [7.768, 2.691, 4.979]], "the_16_nearest_atoms_from_the_guest_by_charge_Å": {"0": [["N", -1.78, -1.01, -0.6], ["N", -0.01, 2.05, -0.6], ["N", 1.78, -1.03, -0.6], ["N", 0.0, 0.0, 2.22], ["N", -0.01, 0.0, -2.99], ["Al", -0.01, 1.83, -2.45], ["Al", -1.59, -0.91, -2.45], ["Al", 1.58, -0.91, -2.45], ["Al", 1.56, 2.73, 0.05], ["Al", -1.59, -2.72, 0.05], ["Al", 3.16, 0.0, 0.06], ["Al", 1.58, -2.73, 0.06], ["Al", -1.58, 2.74, 0.05], ["Al", -3.16, 0.0, 0.05], ["Al", -1.61, -0.92, 2.58], ["Al", -0.01, 1.86, 2.58]], "-1": [["N", -1.78, -1.02, -0.71], ["N", -0.01, 2.05, -0.71], ["N", 1.78, -1.03, -0.71], ["N", 0.0, 0.0, 2.19], ["Al", 1.56, -0.9, 2.52], ["Al", -0.01, 1.81, 2.51], ["Al", -1.57, -0.9, 2.51], ["N", -0.01, 0.0, -3.11], ["Al", -1.58, -0.9, -2.54], ["Al", -0.01, 1.82, -2.54], ["Al", 1.58, -0.91, -2.55], ["Al", -1.58, -2.7, -0.04], ["Al", 1.55, 2.72, -0.04], ["Al", 3.14, -0.01, -0.03], ["Al", 1.58, -2.71, -0.04], ["Al", -1.56, 2.73, -0.04]]}}}, "notes": {"on all the methods": ["Charges from +1 to −3 were calculated, in a supercell of 64 atoms whose images lie 9.6 Å apart. There, at one mean-value k-point, away from Γ, VASP relaxed 25 defect structures with PBEsol, and then, with r²SCAN, the best at each charge that the defect held. A relaxation stops, often at its first step in the second functional, once it is predicted to gain under 4 meV more in the first or 8 meV in the second (16 after its first step), and that gain is counted. One that runs out of steps may have up to 50 meV left. The size correction (after Kumagai and Oba) uses a static permittivity of 7.8 to 9.2 by axis. Of the structures in PBEsol, 4 began from random distortions, at a charge of −1. Where PBEsol left other forms near the best there, the lowest few were relaxed in r²SCAN too. Last, one in PBEsol began from the best structure of a nearby charge. That stage found no clearly lower state that is counted.", "Only the nearest neighbours are listed, so longer bonds may be left out.", "Every value leaves out spin–orbit coupling, which in r²SCAN hardly changes the host's gap.", "The host was relaxed with its symmetry kept. On a coarser k-mesh that both codes took, VASP's gap with the supercell's PAW files differs from our DFT code's in HSE06 by −0.013 eV (−0.2%), and in DD-RSH-CAM by −0.056 eV (−0.9%). The conduction-band bottom is set by our DFT code's gap, so depths below it from VASP's cells would change by as much against VASP's own.", "DD-RSH-CAM's share of exact exchange comes from the electronic permittivity in r²SCAN, and wasn't made self-consistent. Fitted to the screening in the random-phase approximation on r²SCAN's bands, its inverse range is 1.43 Å⁻¹.", "The search can still miss a lower structure. In 91 settled defects of a random sample, twelve further random starting structures at each charge that they held lowered the least energy at some Fermi level by over 0.1 eV in 11, in r²SCAN's first supercell. The median of those falls was 0.4 eV (17% of the gap), and the largest 1.9 eV. Counting unstable charges too, 27 of 424 states fell by over 0.1 eV. This record's values include no such further random structures.", "To scale any error here, 0.1 eV is 1.8% of this crystal's gap in HSE06. The tests and other runs of ours that the methods' notes cite mostly used earlier builds of the programs."], "on r²SCAN": ["Aligned by the mean electrostatic potential, HSE06's valence-band top lies 0.65 eV below r²SCAN's, and its conduction-band bottom 0.04 eV above r²SCAN's, whose gap is 4.91 eV with the supercell's settings. Unless it is said below, a deep level stays put while those edges move, so its depth changes by that edge's shift.", "With r²SCAN, VASP also relaxed the states that are stable or nearly so in a larger supercell, of 156 atoms whose images lie 12.3 Å apart, and corrected them likewise. That changed their energies by −0.02 eV at 0 with the hole trapped and −0.02 eV at −1. The results include those changes, while the structures and the relaxation that follows a capture are the first cell's. Any other charge takes the change of the nearest one that was repeated without a trapped carrier. Counting from the valence-band top, the first cell alone gave (0/−1) at 1.33 eV.", "At the level (0/−1) the hole is localised on a single N (one with 3 Al and 1 Cd neighbours). Its energy is taken from the orbital that it empties, in the distorted cell with that orbital filled, since r²SCAN would spread it out, and moves with the valence-band top from r²SCAN to HSE06. It isn't clear whether one of its orbitals shifts with a band edge from r²SCAN to HSE06, which leaves its donor level unsettled.", "At a charge of −1, it has 4 N at 2.18 Å, where Al had 4 N at 1.89 Å. At a charge of 0 the defect has the localised hole. 43% of its orbital is on one N, with 15% on one Cd and 7% on another N nearby. The first N's 3 bonds to Al, of 1.84 Å, lengthen by 0.05 Å, and its bond to Cd, of 2.19 Å, lengthens by 0.03 Å.", "The following capture's numbers are only for information, and aren't settled, since the carrier is loosely trapped, and in an earlier test in GaN such a one's emission came out 0.8 eV too low, or 23% of its gap. At a charge of 0 the defect can capture an electron from the conduction-band bottom, which frees 4.27 eV. The atoms then move, by 1.1 amu^½ Å in mass-weighted distance, and give 0.50 eV to phonons, so the emission peaks at 3.77 eV. Of that relaxation, 0.23 eV is the correction for the cell's size, mostly for the ions' polarisation beyond it. The motion and its forces are only those within the cell. By the forces that set off that motion, the phonons' mean energy is 78 meV, and so the Huang–Rhys factor is 6.4. That makes the band 0.47 eV wide at half its height in the cold, and 0.49 eV at 300 K. The two states' parabolas cross 7.1 eV up, which is the classical barrier to capture without light. Any error in HSE06's gap passes into these energies.", "These further numbers aren't settled. A state at a charge of +1 isn't counted, since this method can't put a further, loosely held hole on the same footing as the trapped first one. If it is counted, then by r²SCAN's own states, at +1, 0, −1, −2 and −3, without the trapped one, (+1/0) lies 0.07 eV above the valence-band top. A carrier in a wide orbital is counted from its band edge there, and moves with it from r²SCAN to HSE06. The energy of so spread a hole depends on the cell. At its one k-point, the perfect crystal's highest filled level lies 0.10 eV below the valence-band top.", "With the Fermi level at the valence-band top, the formation energy is 12.14 eV at a charge of −2 and 18.27 eV at −3. By these runs those charges are never stable, and in a larger cell the defect may not keep them.", "N₂ is taken as no richer than at 1000 K and 1 bar, and all else is at 0 K. With the Fermi level less than 0.10 eV below the conduction-band bottom its energy is below zero, so it would form until it had pushed the Fermi level back.", "The supercell's shape and volume were held, and the strain around this Cd reaches its images, so the formation energies may be too high or too low.", "In GaN, two holes that spread as far over their neighbours as this one still came out about 0.2 eV too deep, or 6% of its gap, in the larger supercell. HSE06 often makes so wide a gap too narrow, by a few tenths of an eV or, in the widest, by over 2 eV, so levels may lie further from one edge or both than is given, and one just inside the true gap may be missed. The edges' error also passes into the formation energies of charged states, and of those with a shallow or localised carrier.", "The chemical potentials rest on energies at 0 K in r²SCAN, by our DFT code, of the elements, the host and any competing phases, each relaxed within its symmetry and searched for lower magnetic states in small cells. Those phases were picked from lists of known and predicted crystals by earlier calculations and learned potentials' estimates, so one may have been missed. Unmeasured cells that seem to be only the host with a little of the guest weren't counted."], "on HSE06": ["Our DFT code then relaxed the perfect cell and six of the defect's structures in HSE06, on the same lattice. The perfect cell's atoms hardly moved. The valence-band top and the gap of 5.60 eV are HSE06's by our DFT code for the crystal's own cell, whose atoms were relaxed likewise, but on a k-mesh and with its symmetry kept. That hardly changed the gap.", "At each structure's end our DFT code searched for a lower electronic state, with the net spin free. The atoms were held in that search, so it can miss a state that is lower only once they have moved. For the states that count it found none more than 0.03 eV lower.", "With r²SCAN, VASP also relaxed the states that are stable or nearly so in a larger supercell, of 156 atoms whose images lie 12.3 Å apart, and corrected them likewise. That changed their energies by −0.02 eV at 0 and −0.02 eV at −1. HSE06 wasn't run in that cell, and its energies at those charges are given the same changes. Any other charge takes the change of the nearest one that was repeated without a trapped carrier. Where its own hole is spread and not trapped, that state takes the change of the one without it.", "As the Fermi level rises through the gap, the defect's charge goes from +1 to 0, then −1. (+1/0) lies 0.37 eV above the valence-band top and 5.23 eV below the conduction-band bottom. (0/−1) lies 0.98 eV above the valence-band top and 4.62 eV below the conduction-band bottom.", "Counting from the valence-band top, the study from r²SCAN's energies, in the same gap, has (0/−1) at 1.33 eV. That study's energy at a charge of 0 isn't plain r²SCAN's, whose self-interaction tends to spread a carrier. The trapped hole's energy is taken from its orbital, as calculated in the same structure without that carrier.", "At a charge of −1, it has 4 N at 2.15 Å, where Al had 4 N at 1.89 Å. At a charge of 0, with one unpaired electron and 49% of the atoms' spin on one N, it has 4 N at 2.12 to 2.25 Å, where Al had 4 N at 1.89 Å. At a charge of +1, with two unpaired electrons and 61% of the atoms' spin on three N, it has 4 N at 2.06 to 2.22 Å, where Al had 4 N at 1.89 Å.", "The defect's own relaxation in HSE06 gained 0.02 eV at +1, 0.07 eV at 0, 0.01 eV at −1, 0.01 eV at −2 and 0.01 eV at −3. With self-interaction taken out, the study in r²SCAN traps a hole 1.33 eV from the valence-band top, at a charge of 0. Methods can differ by half an eV or more on such a carrier, even on one structure.", "At a charge of 0 the defect can capture an electron from the conduction-band bottom, which frees 4.62 eV. The atoms then move, by 1.3 amu^½ Å in mass-weighted distance, and give 0.61 eV to phonons, so the emission peaks at 4.01 eV. Of that relaxation, 0.24 eV is the correction for the cell's size, mostly for the ions' polarisation beyond it. The motion and its forces are only those within the cell. By the forces that set off that motion, the phonons' mean energy is 77 meV, and so the Huang–Rhys factor is 7.9. That makes the band 0.51 eV wide at half its height in the cold, and 0.54 eV at 300 K. The two states' parabolas cross 6.6 eV up, which is the classical barrier to capture without light. Any error in HSE06's gap passes into these energies. Stiff modes rule the phonons' mean energy, so the Huang–Rhys factor is a lower bound. This hybrid's light, as it's calculated here, wasn't checked against measurement.", "HSE06 often makes so wide a gap too narrow, by a few tenths of an eV or, in the widest, by over 2 eV, so levels may lie further from one edge or both than is given, and one just inside the true gap may be missed.", "The search can miss holes that are trapped on separate anions, and the hybrid was given a further start for them only where its notes say so, on one choice of atoms. So a state with several holes may lie lower than any here, by some tenths of an eV or more, which would move or add levels on the valence band's side."], "on DD-RSH-CAM": ["Our DFT code then relaxed the perfect cell and six of the defect's structures in DD-RSH-CAM, on the same lattice. The perfect cell's atoms hardly moved. The valence-band top and the gap of 6.40 eV are DD-RSH-CAM's by our DFT code for the crystal's own cell, whose atoms were relaxed likewise, but on a k-mesh and with its symmetry kept. That hardly changed the gap. DD-RSH-CAM's share of exact exchange falls from 100% at short range to 24% at long range, which is the inverse of the crystal's electronic permittivity, and is half way between at 0.3 Å.", "At each structure's end our DFT code searched for a lower electronic state, with the net spin free. The atoms were held in that search, so it can miss a state that is lower only once they have moved. For the states that count it found none more than 0.03 eV lower.", "With r²SCAN, VASP also relaxed the states that are stable or nearly so in a larger supercell, of 156 atoms whose images lie 12.3 Å apart, and corrected them likewise. That changed their energies by −0.02 eV at 0 and −0.02 eV at −1. DD-RSH-CAM wasn't run in that cell, and its energies at those charges are given the same changes. Any other charge takes the change of the nearest one that was repeated without a trapped carrier. Where its own hole is spread and not trapped, that state takes the change of the one without it.", "Counting from the valence-band top, the study from r²SCAN's energies, in HSE06's gap of 5.6 eV, has (0/−1) at 1.33 eV. That puts (0/−1) 4.27 eV below HSE06's conduction-band bottom. That study's energy at a charge of 0 isn't plain r²SCAN's, whose self-interaction tends to spread a carrier. The trapped hole's energy is taken from its orbital, as calculated in the same structure without that carrier.", "At a charge of −1, it has 4 N at 2.16 Å, where Al had 4 N at 1.89 Å. At a charge of 0, with one unpaired electron and 58% of the atoms' spin on one N, it has 4 N at 2.12 to 2.30 Å, where Al had 4 N at 1.89 Å. At a charge of +1, with two unpaired electrons and 69% of the atoms' spin on three N, it has 4 N at 2.09 to 2.24 Å, where Al had 4 N at 1.89 Å.", "The defect's own relaxation in DD-RSH-CAM gained 0.05 eV at +1, 0.03 eV at 0, 0.01 eV at −1, 0.01 eV at −2 and 0.02 eV at −3. With self-interaction taken out, the study in r²SCAN traps a hole 1.33 eV from the valence-band top, at a charge of 0. Methods can differ by half an eV or more on such a carrier, even on one structure.", "Of that relaxation, 0.24 eV is the correction for the cell's size, mostly for the ions' polarisation beyond it. The motion and its forces are only those within the cell. By the forces that set off that motion, the phonons' mean energy is 76 meV, and so the Huang–Rhys factor is 9.8. That makes the band 0.56 eV wide at half its height in the cold, and 0.59 eV at 300 K. The two states' parabolas cross 5.5 eV up, which is the classical barrier to capture without light. Any error in DD-RSH-CAM's gap passes into these energies. Stiff modes rule the phonons' mean energy, so the Huang–Rhys factor is a lower bound. This hybrid's light, as it's calculated here, wasn't checked against measurement.", "The search can miss holes that are trapped on separate anions, and the hybrid was given a further start for them only where its notes say so, on one choice of atoms. So a state with several holes may lie lower than any here, by some tenths of an eV or more, which would move or add levels on the valence band's side."]}, "run_times": ["HSE06 single point, with a search for lower states, in our DFT code, 2 runs (64 atoms): 76 to 78 s each on 8 vCPUs (AMD EPYC).", "HSE06 relaxation, with a search for lower states, in our DFT code, 7 runs (64 atoms): 37 to 551 s each on 8 vCPUs (AMD EPYC, Intel Xeon).", "HSE06 band edges of the host in our DFT code, 2 runs (4 atoms): 5 to 7 s each on 16 vCPUs (AMD EPYC, Intel Xeon).", "HSE06 relaxation of the host's own cell in our DFT code (4 atoms): 16 s on 8 vCPUs (Intel Xeon).", "DD-RSH-CAM single point, with a search for lower states, in our DFT code, 2 runs (64 atoms): 107 to 127 s each on 8 vCPUs (AMD EPYC).", "DD-RSH-CAM relaxation, with a search for lower states, in our DFT code, 7 runs (64 atoms): 60 to 1,090 s each on 8 vCPUs (AMD EPYC, Intel Xeon).", "DD-RSH-CAM band edges of the host in our DFT code (4 atoms): 6 s on 16 vCPUs (AMD EPYC).", "DD-RSH-CAM relaxation of the host's own cell in our DFT code (4 atoms): 20 s on 8 vCPUs (Intel Xeon).", "HSE06 single point of a reference in our DFT code, 2 runs (1 to 2 atoms): 12 to 33 s each on 8 vCPUs (AMD EPYC).", "r²SCAN single point, with a search for lower states, in our DFT code, 3 runs (64 atoms): 32 to 44 s each on 8 vCPUs (AMD EPYC, Intel Xeon).", "r²SCAN single point of a reference in our DFT code, 2 runs (1 to 2 atoms): 3 to 4 s each on 8 vCPUs (AMD EPYC)."]}